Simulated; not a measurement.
{"formula": "Cu12Sb4S13", "space_group": "I-43m", "property": "relaxed structure and ground state", "method": {"name": "PBE", "program": "VASP 6.6.1", "in_general": "The crystal is relaxed with density functional theory in VASP, a plane-wave PAW code, using PBE, a GGA functional, with spin. DFT starts from a learned potential's guess (PET-MAD or PET-OMat) where that lies near the starting structure, and from the starting structure too where the guess goes far. A few collinear magnetic orders are tried wherever a moment survives, and the relaxation keeps the starting symmetry unless such an order lowers it. All this is at 0 K, for perfectly ordered crystals, without zero-point energy, spin–orbit coupling, a Hubbard U or long-range dispersion forces. VASP gives the energies, forces and stresses, and our own optimiser moves the atoms and the cell, with the stress corrected for the finite cutoff."}, "structure": {"cell": {"a": 10.393}, "sites": [["Cu", "12d", 0.25, 0.5, 0], ["Cu", "12e", 0.2224, 0, 0], ["Sb", "8c", 0.2283, 0.2283, 0.2283], ["S", "2a", 0, 0, 0], ["S", "24g", 0.1162, 0.1162, 0.6347]], "relaxed_in": "PBE", "starting_structure": "a measured one from the Crystallography Open Database", "before_relaxation": {"space_group": "I-43m", "cell": {"a": 10.329}, "sites": [["Cu", "12d", 0.25, 0.5, 0], ["Cu", "12e", 0.2178, 0, 0], ["Sb", "8c", 0.2313, 0.2313, 0.2313], ["S", "2a", 0, 0, 0], ["S", "24g", 0.116, 0.116, 0.6369]]}}, "values": {"volume_Å3_per_atom": 19.35, "density_g_per_cm3": 4.93, "formation_energy_eV_per_atom": -0.227, "band_gap_eV": 0.0, "magnetic_order": "none"}, "measured": ["Measured at 295 K: a = 10.329 Å (Pfitzner et al., Acta Crystallographica B, 1997; COD 2101864). The relaxed volume is 1.9% larger. In the measured cell, the relaxed fractional coordinates put every atom within 0.06 Å of its measured place."], "notes_on_the_results": {"notes": ["Relaxed Cu₁₂Sb₄S₁₃: space group I-43m, 29 atoms in the primitive cell, 19.35 Å³ per atom, 4.93 g/cm³", "Neighbours: Cu1 has 4 S at 2.31 Å [CuS₄ tetrahedron]. Cu2 has 3 S (2 at 2.26 and 1 at 2.31 Å) [distorted CuS₃ trigonal plane]. Sb has 3 S at 2.48 Å [SbS₃ trigonal pyramid]. S1 has 6 Cu at 2.31 Å. S2 has 3 Cu (1 at 2.26 and 2 at 2.31 Å) and 1 Sb at 2.48 Å. The shortest Cu–Cu distance is 3.27 Å and Cu–Sb 3.36 Å.", "Formation energy: −0.227 eV per atom, from fcc Cu (space group Fm-3m), rhombohedral Sb (space group R-3m) and orthorhombic S₈ (space group Fddd).", "Magnetism: no moments. No lower state came from starting with parallel spins.", "Band gap (PBE): none, so it is a metal. Its Fermi level lies less than 0.1 eV below a gap of about 1.1 eV, with 2 holes between them for every 29 atoms. The density of states at the Fermi level, averaged over about 0.1 eV, is 0.90 per eV per atom."]}, "run_times": {"this_calculation": ["VASP, PBE single point, 4 runs (29 atoms): from 82 s (4×4×4 k-mesh, light settings) to 3.3 min (5×5×5 k-mesh) on 32 vCPUs, summing to 8.5 min.", "The learned potential PET-OMat, finite-difference Hessian to precondition DFT's relaxation (29 atoms): 7 s on 4 vCPUs (Intel Xeon).", "VASP, PBE relaxation (29 atoms, 32 k-points, 2 steps): 3.5 min on 32 vCPUs (AMD EPYC).", "VASP, PBE single point with band energies (29 atoms, 5×5×5 k-mesh, bands at 19 k-points): 5.0 min on 32 vCPUs (AMD EPYC).", "Together these used 9.1 vCPU-hours."]}}